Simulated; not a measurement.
{"formula": "GeVF4", "space_group": "Pmn2_1", "property": "orbital make-up of the electronic states", "method": {"name": "r²SCAN+U (U = 1 eV on V), with Löwdin's projections of the states", "program": "our DFT code", "known_error": "In our tests on eleven compounds of Cr to Ni, VASP's U, which acts on other orbitals than our DFT code's, gave the d states 1 to 9 points more of the valence edge, in one made the lowest empty state another band's, and moved the d states' centre up by up to 0.4 eV and the anion's p down by up to 0.6 in the five where those were compared, while another choice of orbitals often changes a share by 10 to 60% of itself."}, "notes": ["Our DFT code projects the states on free atoms' orbitals, made orthogonal by Löwdin's method, and our own script averages over energy, so counts and shares are approximate.", "A shell's centre is the mean energy of the middle 80% of its filled states, over all its element's atoms, and its marks are the means around their 10% and 90% points. Its count includes its share of the bonds, so a formally empty shell has one too.", "What a shell has below the lowest energy that is counted, as in the 2s bands of N, O and F, is left out, so its count can be short.", "Energies are from the valence-band top, and states are counted down to −12 eV, or −17 for Ge 4s. A shell may have gaps between its marks, so its centre is a mean and needn't be a level. Weight in a distant band can pull a mark far out, and the centre too.", "The U lowers the filled states of the shell that it acts on and raises the empty ones, so these figures depend on its size.", "The shares of the highest filled and the lowest empty state are means over any states that are degenerate with them. Those within 0.3 eV can differ, since a flatter band nearby can outweigh that state.", "The rest of the states lies in shells that aren't named, such as most elements' outer s, or in no orbital, as between the atoms. Most metals' empty p shells aren't projected on, so their neighbours' counts and shares take in part of that weight.", "The remaining notes are on the crystal's structure and ground state.", "In our tests on five chlorides and bromides, the gap in r²SCAN with a U was up to 1.5 eV too narrow. We have tested no fluoride, whose gap may be several eV too narrow.", "r²SCAN+U can choose the wrong magnetic order, or give one to a crystal that really has none."], "caution": "The crystal's structure or ground state is in some doubt; see the notes after the results.", "structure": {"cell": {"a": 5.488, "b": 5.584, "c": 5.404}, "sites": [["Ge", "2a", 0, 0.0767, 0], ["V", "2a", 0, 0.5339, 0.429], ["F", "2a", 0, 0.2733, 0.6849], ["F", "2a", 0, 0.8921, 0.3324], ["F", "4b", 0.222, 0.3295, 0.1632]], "relaxed_in": "r²SCAN+U (U = 1 eV on V)", "starting_structure": "a calculated one from the Alexandria database"}, "values": {"filled_shells": {"Ge 4s": {"electrons_per_atom": 1.8, "centre_eV": -6.13, "lower_mark_eV": -10.1, "upper_mark_eV": -2.4}, "Ge 4p": {"electrons_per_atom": 0.9, "centre_eV": -6.31, "lower_mark_eV": -7.8, "upper_mark_eV": -2.5}, "V 3d": {"electrons_per_atom": 3.4, "centre_eV": -0.83, "lower_mark_eV": -6.3, "upper_mark_eV": -0.1}, "F 2p": {"electrons_per_atom": 5.6, "centre_eV": -6.28, "lower_mark_eV": -8.1, "upper_mark_eV": -4.6}}, "shares_within_0.3_eV_of_the_valence_band_top_percent": {"V 3d": 89, "F 2p": 8, "Ge 4p": 1, "the rest": 1}, "shares_within_0.3_eV_of_the_conduction_band_bottom_percent": {"Ge 4p": 63, "V 3d": 17, "F 2p": 7, "Ge 4s": 1, "the rest": 12}, "shares_of_the_highest_filled_state_percent": {"V 3d": 83, "F 2p": 12, "Ge 4p": 3, "Ge 4s": 1, "the rest": 1}, "shares_of_the_lowest_empty_state_percent": {"Ge 4p": 63, "V 3d": 19, "F 2p": 6, "the rest": 13}, "other_spins_edge_below_the_valence_band_top_eV": 2.33, "other_spins_edge_above_the_conduction_band_bottom_eV": 0.22, "top_and_bottom_have_opposite_spins": false}, "ground_state": {"method": "r²SCAN+U", "program": "our DFT code", "energy_above_hull_meV_per_atom": 236, "magnetic_order": "ferromagnetic", "kind_of_order_is_decided_in_this_method": false}, "notes_on_the_results": {"notes": ["The remaining notes are on the crystal's structure and ground state.", "The magnetic order is undecided, since the lowest states are too close to rank with confidence.", "The gap depends on the order: in r²SCAN+U and on the same k-points, another state, with opposed spins and no net moment, has a gap that is 0.13 eV wider."]}, "run_times": {"this_property": ["Our DFT code, r²SCAN+U single point with density of states (12 atoms, 5×5×5 k-mesh, 10×10×10 k-mesh for the density of states, spin-polarised): 63 s on 16 vCPUs (AMD EPYC)."]}}